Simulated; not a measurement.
{"formula": "BiTaO4", "space_group": "Pnna", "property": "band gap under pressure", "method": {"name": "r²SCAN, from cells of slightly less and more volume with the shape and atoms relaxed, at 0 K", "program": "dft", "known_error": "In our tests of r²SCAN on nine mostly stiff crystals without moments, the gap's dE/d ln V was on average 1.0 eV from the measured one and its dE/dP 7 meV per GPa, though a soft crystal's error per GPa can be many times that."}, "notes": ["The slopes leave out spin–orbit coupling, which can change them.", "The remaining notes are on the crystal's structure and ground state.", "With spin–orbit coupling a gap in r²SCAN is usually too narrow, so it needn't be nearer the real one than the gap without."], "values": {"gap_slope_with_pressure_meV_per_GPa": 14.7, "gap_slope_with_log_volume_eV": -1.54, "least_direct_gap_slope_with_log_volume_eV": -1.74, "hydrostatic_bulk_modulus_GPa": 105}, "structure": {"cell": {"a": 5.66, "b": 11.8, "c": 4.984}, "sites": [["Bi", "4c", 0.25, 0, 0.2209], ["Ta", "4d", 0.6363, 0.25, 0.25], ["O", "8e", 0.0848, 0.0977, 0.9123], ["O", "8e", 0.1435, 0.6959, 0.0059]], "relaxed_in": "r²SCAN", "starting_structure": "a measured one from the Crystallography Open Database"}, "ground_state": {"method": "r²SCAN", "program": "dft", "energy_above_hull_meV_per_atom": 0, "band_gap_eV": 3.54, "band_gap_with_spin_orbit_eV": 3.27, "magnetic_order": "none"}, "notes_on_the_results": {"notes": ["With 2% less and more volume (steps of 0.02 in ln V), and the shape and atoms relaxed, the pressure changes by +2.20 and −2.00 GPa, which is a bulk modulus of 105 GPa. Each 1% of volume changes a by 0.29%, b by 0.35% and c by 0.35%.", "The r²SCAN gap changes by +31 meV when squeezed and by −31 meV when stretched, so dE/d ln V is −1.54 eV and dE/dP is 14.7 meV per GPa.", "The least direct gap changes by +35 meV when squeezed and by −34 meV when stretched, so its dE/d ln V is −1.74 eV and its dE/dP is 16.6 meV per GPa.", "The remaining notes are on the crystal's structure and ground state.", "Without spin–orbit coupling, a wide gap in r²SCAN of an oxide of Bi is typically within about 10% of the measured edge of absorption."]}, "run_times": {"this_property": ["r²SCAN relaxation in a fixed cell, 8 runs (24 atoms, 120 k-points): from 43 s (3 steps) to 2.2 min (6 steps) on 16 vCPUs, summing to 10 min.", "r²SCAN single point with band energies, 3 runs (24 atoms, 24 k-points): from 9 s to 12 s (both of those: bands at 35 k-points) on 16 vCPUs (AMD EPYC), summing to 32 s.", "Together these used 2.8 vCPU-hours."]}}